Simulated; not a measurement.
{"formula": "ZnInGaO4", "space_group": "R3m", "property": "a dopant's or impurity's charge states, levels and formation energy", "of": {"defect": "Sc on In's site"}, "series": ["Guests on In's site in ZnInGaO4 (R3m)", "Sc on In's site in different crystals"], "results": {"r²SCAN": {"method": {"name": "r²SCAN supercell at one k-point, searched from several starting structures in PBEsol, corrected for its size, and set against HSE06's band edges", "program": "VASP 6.6.1 for the supercells and the alignment of the band edges, and our DFT code for the host's permittivities, gap in HSE06 and competing phases, with our own scripts for the search, the relaxations and the size correction", "known_error": "As it's run here, against 16 measured levels of s and p elements on a site (12 in Si or Ge), this method was 0.09 eV off on average, or 7% of the gap (34% at worst), where guessing mid-gap is 31% off. That passed our mark. It gave no value for 2 more. The tests of the method as it's run here weren't blind: the calculation, and our rules for which values count, were refined after results on those cases had been seen, though nothing was fitted to them. Formation energies were checked only for 8 interstitial 3d metals in Si, and were 0.43 eV (16%) from measured ones on average, and mostly too low.", "formation_energies": "They are VASP's, all raised by 0.01 eV, which is our DFT code's difference from it on single points at a charge of 0, each with its own elements. That is because VASP's PAW files here are lighter."}, "values": {"host_band_gap_in_HSE06_eV": 3.03, "stable_charges": [0], "further_charges_may_be_stable": true, "transition_levels": [], "formation_energy_with_fermi_level_at_valence_band_top_eV": {"0": 0.34}, "formation_energy_with_fermi_level_in_mid_gap_eV": 0.34, "growth_for_these_energies": {"favours_the_defect": "most", "chemical_potentials_from_elements_at_0_K_eV": {"Sc": -8.01, "In": -2.98}, "in_equilibrium_with": ["the phases into which the crystal would decompose, in its place", "solid In₂O₃ from the Materials Project", "solid Sc₂O₃ from the Materials Project"]}}, "bader_charges": {"method": "Bader's partition of r²SCAN's density in our DFT code, on VASP's structures and spins, in units of e. They are usually much smaller than formal charges.", "by_the_cell's_charge": {"0": {"guest": 2.14, "atom_that_it_replaces": 1.96, "nearest_neighbours": [{"element": "O", "count": 6, "mean_charge": -1.34, "in_the_perfect_crystal": -1.31}]}}}, "second_code": {"method": "Our DFT code repeated the stable states in r²SCAN as single points on VASP's structures and spins, with its own PAW files and its own energies of the elements. It then searched each for a lower electronic state, with the spin free and the atoms held. The structures, the band edges, any change in a larger supercell and any hydrogen-like estimate are taken from the first calculation, so those aren't checked. For a localised carrier only the closed shell at its structure was repeated, since its energy is taken from that.", "formation_energy_from_the_elements_in_mid_gap": {"VASP_eV": -4.7, "dft_eV": -4.68, "difference_as_percent": 0.3}, "search_by_charge": {"0": "It found no state more than 0.05 eV lower."}}}, "HSE06": {"method": {"name": "HSE06 supercell at one k-point, with the atoms relaxed from where r²SCAN left them after a search in PBEsol, and also from where the other hybrid did, and corrected for its size", "program": "Our DFT code, after the semilocal runs in VASP 6.6.1, with our own scripts for the search, the relaxations and the size correction", "known_error": "As it's run here, against 18 measured levels of s and p elements on a site (13 in Si or Ge), this method was 0.08 eV off on average, or 9% of the gap (36% at worst), and mostly too high, where guessing mid-gap is 32% off. That passed our mark. The tests of the method as it's run here weren't blind: the calculation, and our rules for which values count, were refined after results on those cases had been seen, though nothing was fitted to them."}, "values": {"host_band_gap_eV": 3.06, "stable_charges": [0], "further_charges_may_be_stable": true, "transition_levels": []}}, "DD-RSH-CAM": {"method": {"name": "DD-RSH-CAM supercell at one k-point, with the atoms relaxed from where r²SCAN left them after a search in PBEsol, and corrected for its size", "program": "Our DFT code, after the semilocal runs in VASP 6.6.1, with our own scripts for the search, the relaxations and the size correction", "known_error": "As it's run here, against 16 measured levels of s and p elements on a site (13 in Si or Ge), this method was 0.10 eV off on average, or 10% of the gap (42% at worst), and mostly too high, where guessing mid-gap is 31% off. That passed our mark. It gave no value for 2 more. The tests of the method as it's run here weren't blind: the calculation, and our rules for which values count, were refined after results on those cases had been seen, though nothing was fitted to them."}, "values": {"host_band_gap_eV": 4.49, "stable_charges": [0], "further_charges_may_be_stable": true, "transition_levels": []}}}, "formation_energy_from_the_elements_in_mid_gap": {"about": "The guest comes from its element at 0 K, and any atom that it replaces returns to its own, so no compound limits their chemical potentials. The Fermi level is in the middle of HSE06's gap, and each method has its own lowest charge there. The elements have r²SCAN's structures and magnetic orders in each method, but for weak moments and moves worth under 0.05 eV, and any change that r²SCAN found in a larger supercell is added in each. Unless it's noted otherwise, the r²SCAN and rev-vdW-DF2 values are VASP's, shifted by our DFT code's difference from it on single points in r²SCAN. The HSE06 value comes from the same code and supercells as its levels, with no dispersion forces. The rev-vdW-DF2 value comes from single points in VASP on r²SCAN's structures and spins, at each charge within 0.5 eV of the lowest in r²SCAN. HSE06's and rev-vdW-DF2's formation energies haven't been checked against measurements. HSE06's value rests on elemental Sc, and a hybrid is poorly suited to a metal with partly filled d bands.", "r²SCAN": {"program": "VASP, shifted towards our DFT code", "charge": 0, "energy_eV": -4.68}, "HSE06": {"program": "our DFT code", "charge": 0, "energy_eV": -5.01, "by_charge_with_fermi_level_at_valence_band_top_eV": {"0": -5.01}}, "rev-vdW-DF2": {"program": "VASP, shifted towards our DFT code", "charge": 0, "energy_eV": -4.76}, "agreement": {"on_the_sign": "they agree", "spread_eV": 0.33, "spread_as_percent_of_the_mean_size": 7}}, "explaining_quantities": {"about": "These are for the first supercell, and the charges that came out stable, except those whose energy is only an estimate. Each functional relaxes from the last one's structure, and stops once it's predicted to gain under 8 meV more (16 in r²SCAN, after its first step), so distances may be a few hundredths of an Å off its own minimum, or still the last one's. One k-point can split bonds that should be equal, by as much as 6% for a soft centre in a narrow gap, and so a splitting of that size doesn't show a real distortion. A guest's move off its site may be false too. Orbitals are Kohn–Sham ones at the supercell's one k-point, which misses the band edges, and count from that functional's own valence-band top with no correction for the cell's charge, so they aren't transition levels. The nearest atoms needn't all be bonded.", "host_band_edges_on_r²SCAN's_structure_with_the_mean_potentials_aligned": {"r²SCAN": {"valence_band_top_eV": 0.0, "conduction_band_bottom_eV": 1.76}, "HSE06": {"valence_band_top_eV": -0.96, "conduction_band_bottom_eV": 2.07}}, "host_static_permittivity_in_r²SCAN_principal_values": [9.4, 9.4], "r²SCAN": {"moments_and_shares": "within VASP's atomic spheres", "nearest_atoms_of_the_replaced_atom_Å": {"O": [2.18, 2.19, 2.19, 2.19, 2.19, 2.19]}, "by_charge": {"+1": {"is_settled": false, "nearest_atoms_Å": {"O": [2.12, 2.12, 2.14, 2.14, 2.16, 2.23]}, "guest_off_its_site_Å": 0.03, "largest_move_of_a_host_atom_Å": 0.21, "percent_of_the_trapped_carrier_on_the_guest": 1}, "0": {"nearest_atoms_Å": {"O": [2.14, 2.14, 2.15, 2.16, 2.16, 2.17]}, "guest_off_its_site_Å": 0.01, "largest_move_of_a_host_atom_Å": 0.05, "the_cell's_moment_μB": 0, "highest_filled_orbital": {"eV": -0.14, "percent_on_the_guest": 0}, "lowest_empty_orbital": {"eV": 2.81, "percent_on_the_guest": 1}}}}, "HSE06": {"moments_and_shares": "Hirshfeld's and Voronoi's, in our DFT code", "nearest_atoms_of_the_replaced_atom_Å": {"O": [2.18, 2.18, 2.18, 2.18, 2.19, 2.19]}, "by_charge": {"+2": {"is_settled": false, "nearest_atoms_Å": {"O": [2.02, 2.02, 2.14, 2.15, 2.15, 2.24, 2.45]}, "guest_off_its_site_Å": 0.39, "largest_move_of_a_host_atom_Å": 0.96, "the_cell's_moment_μB": 0, "highest_filled_orbital": {"eV": -0.05, "percent_on_the_guest": 0}, "lowest_empty_orbital": {"eV": 3.82, "percent_on_the_guest": 0}}, "0": {"nearest_atoms_Å": {"O": [2.13, 2.13, 2.13, 2.15, 2.15, 2.16]}, "guest_off_its_site_Å": 0.01, "largest_move_of_a_host_atom_Å": 0.06, "the_cell's_moment_μB": 0, "highest_filled_orbital": {"eV": -0.16, "percent_on_the_guest": 0}, "lowest_empty_orbital": {"eV": 4.12, "percent_on_the_guest": 0}}}}, "DD-RSH-CAM": {"moments_and_shares": "Hirshfeld's and Voronoi's, in our DFT code", "nearest_atoms_of_the_replaced_atom_Å": {"O": [2.18, 2.18, 2.18, 2.18, 2.19, 2.19]}, "by_charge": {"+2": {"is_settled": false, "nearest_atoms_Å": {"O": [2.02, 2.03, 2.13, 2.14, 2.14, 2.25, 2.49]}, "guest_off_its_site_Å": 0.36, "largest_move_of_a_host_atom_Å": 0.99, "the_cell's_moment_μB": 0, "highest_filled_orbital": {"eV": 0.12, "percent_on_the_guest": 0}, "lowest_empty_orbital": {"eV": 5.34, "percent_on_the_guest": 0}}, "0": {"nearest_atoms_Å": {"O": [2.13, 2.13, 2.14, 2.15, 2.15, 2.16]}, "guest_off_its_site_Å": 0.01, "largest_move_of_a_host_atom_Å": 0.05, "the_cell's_moment_μB": 0, "highest_filled_orbital": {"eV": -0.08, "percent_on_the_guest": 0}, "lowest_empty_orbital": {"eV": 5.6, "percent_on_the_guest": 0}}}}}, "structure": {"host": {"relaxed_in": "r²SCAN", "relaxed_by": "our DFT code", "cell": {"a": 3.311, "c": 25.765}, "sites": [["Zn", "3a", 0, 0, 0], ["In", "3a", 0, 0, 0.2157], ["Ga", "3a", 0, 0, 0.4317], ["O", "3a", 0, 0, 0.0977], ["O", "3a", 0, 0, 0.3553], ["O", "3a", 0, 0, 0.5074], ["O", "3a", 0, 0, 0.9235]], "starting_structure": "a calculated one from the Materials Project"}, "defect_in_r²SCAN": {"supercell_vectors_Å": [[-4.966, -8.601, 0.0], [4.966, -8.601, 0.0], [-1.655, -4.779, 8.588]], "the_16_nearest_atoms_from_the_guest_by_charge_Å": {"+1, not settled": [["O", -1.62, 0.92, 1.01], ["O", 1.62, 0.9, 1.03], ["O", 1.58, -0.98, -1.06], ["O", -1.59, -0.98, -1.05], ["O", 0.04, 1.85, -1.11], ["O", 0.0, -1.88, 1.2], ["O", -0.01, -0.03, -3.08], ["In", 1.65, 2.84, 0.03], ["In", -1.65, 2.84, -0.04], ["In", 3.3, -0.03, -0.04], ["In", -3.31, -0.03, -0.03], ["In", 1.66, -2.89, 0.02], ["In", -1.66, -2.89, 0.02], ["Zn", -1.68, 0.95, 2.98], ["O", 0.0, 0.0, 3.55], ["Zn", 1.68, 0.94, 2.99]], "0": [["O", 0.0, -1.87, 1.06], ["O", 1.62, 0.93, 1.06], ["O", -1.62, 0.93, 1.06], ["O", 0.0, 1.88, -1.06], ["O", -1.63, -0.94, -1.06], ["O", 1.63, -0.94, -1.07], ["O", 0.0, 0.0, -3.06], ["In", 1.65, -2.86, 0.0], ["In", -1.65, -2.86, 0.01], ["In", 3.3, 0.0, 0.01], ["In", -1.65, 2.86, 0.01], ["In", 1.65, 2.86, 0.01], ["In", -3.31, 0.0, 0.0], ["Ga", 0.0, 1.91, -3.01], ["Ga", -1.65, -0.96, -3.01], ["Ga", 1.66, -0.96, -3.01]]}}}, "notes": {"on all the methods": ["Charges from +2 to −2 were calculated, in a supercell of 63 atoms whose images lie 9.9 Å apart. There, at one mean-value k-point, away from Γ, VASP relaxed 30 defect structures with PBEsol, and then, with r²SCAN, the best at each charge that the defect held. A relaxation stops, often at its first step in the second functional, once it is predicted to gain under 4 meV more in the first or 8 meV in the second (16 after its first step), and that gain is counted. One that runs out of steps may have up to 50 meV left. The size correction (after Kumagai and Oba) uses a static permittivity of 9.4 to 13.0 by axis. Of the structures in PBEsol, 4 began from random distortions, at a charge of 0. Where PBEsol left other forms near the best there, the lowest few were relaxed in r²SCAN too. Last, one in PBEsol began from the best structure of a nearby charge. That stage found no clearly lower state that is counted.", "With r²SCAN, VASP also ran the states that are stable or nearly so in a larger supercell, of 175 atoms whose images lie 12.8 Å apart, but at a charge of +1, a carrier that was held in the first cell didn't stay localised there by our test, which can be too strict. So they all keep the first cell's energies, of which that state's is less sure than usual.", "An electron that might trap itself beside it wasn't sought.", "Only the nearest neighbours are listed, so longer bonds may be left out.", "Every value leaves out spin–orbit coupling, which in r²SCAN narrows the host's gap by 0.02 eV (1%).", "The host was relaxed with its symmetry kept. On a coarser k-mesh that both codes took, VASP's gap with the supercell's PAW files differs from our DFT code's in HSE06 by −0.051 eV (−1.7%), and in DD-RSH-CAM by −0.065 eV (−1.5%). The conduction-band bottom is set by our DFT code's gap, so depths below it from VASP's cells would change by as much against VASP's own.", "DD-RSH-CAM's share of exact exchange comes from the electronic permittivity in r²SCAN, and wasn't made self-consistent. Fitted to the screening in the random-phase approximation on r²SCAN's bands, its inverse range is 1.45 Å⁻¹.", "The search can still miss a lower structure. In 91 settled defects of a random sample, twelve further random starting structures at each charge that they held lowered the least energy at some Fermi level by over 0.1 eV in 11, in r²SCAN's first supercell. The median of those falls was 0.4 eV (17% of the gap), and the largest 1.9 eV. Counting unstable charges too, 27 of 424 states fell by over 0.1 eV. This record's values include no such further random structures.", "To scale any error here, 0.1 eV is 3.3% of this crystal's gap in HSE06. The tests and other runs of ours that the methods' notes cite mostly used earlier builds of the programs."], "on r²SCAN": ["Aligned by the mean electrostatic potential, HSE06's valence-band top lies 0.96 eV below r²SCAN's, and its conduction-band bottom 0.32 eV above r²SCAN's, whose gap is 1.76 eV with the supercell's settings. Unless it is said below, a deep level stays put while those edges move, so its depth changes by that edge's shift.", "At a charge of 0, it has 6 O at 2.15 Å, where In had 6 O at 2.19 Å. At a charge of +1 the defect has the localised hole. 27% of its orbital is on one Zn, with 49% in all on four O nearby. The Zn's 4 bonds to O, of 1.96 to 2.00 Å, shorten by 0.02 Å.", "At a charge of +2 it or the atoms near it can rearrange, but the best such structure that was found misses being stable by 0.63 eV where it comes nearest: it has 7 O at 2.04 to 2.44 Å, where In had 6 O at 2.19 Å, and lies 0.4 Å off the site, and 2 O atoms have moved 0.9 Å off their sites, and two O have formed a bond of 1.53 Å.", "These energies put the crystal 22 meV per atom above its competing phases of other formulas, which is within the functional's error, so it is taken as level with them, which narrows the chemical potentials' range or fixes them.", "The following capture's numbers are only for information, and aren't settled, since the energy of one of its two charges isn't. At a charge of +1 the defect can capture an electron from the conduction-band bottom, which frees 2.76 eV. The atoms then move, by 2.3 amu^½ Å in mass-weighted distance, and give 0.73 eV to phonons, so the emission peaks at 2.02 eV. Of that relaxation, 0.30 eV is the correction for the cell's size, mostly for the ions' polarisation beyond it. The motion and its forces are only those within the cell. By the forces that set off that motion, the phonons' mean energy is 55 meV, and so the Huang–Rhys factor is 13. That makes the band 0.47 eV wide at half its height in the cold, and 0.53 eV at 300 K. The two states' parabolas cross 1.4 eV up, which is the classical barrier to capture without light. Any error in HSE06's gap passes into these energies.", "Where Sc has a partly filled d or f shell, its levels are less sure, since r²SCAN misplaces such a shell.", "At a charge of +1 the hole was trapped only in the first supercell, so it may be shallow, and that charge's energy and levels aren't settled. Whether a charge more positive than 0 is stable isn't known, since that turns on an energy that this method can't give.", "These numbers aren't settled, and are only for information. With the Fermi level at the valence-band top, the formation energy came out at 0.69 eV at a charge of +2 and 0.07 eV at +1. A localised carrier's energy is from an orbital of the distorted cell without it, and moves with its band edge from r²SCAN to HSE06. Counted from the valence-band top, the runs put the level (+1/0) at 0.27 eV.", "O₂ is taken as no richer than at 1000 K and 1 bar, and all else is at 0 K.", "HSE06 often makes so wide a gap too narrow, by a few tenths of an eV or, in the widest, by over 2 eV, so levels may lie further from one edge or both than is given, and one just inside the true gap may be missed. The edges' error also passes into the formation energies of charged states, and of those with a shallow or localised carrier.", "The chemical potentials rest on energies at 0 K in r²SCAN, by our DFT code, of the elements, the host and any competing phases, each relaxed within its symmetry and searched for lower magnetic states in small cells. Those phases were picked from lists of known and predicted crystals by earlier calculations and learned potentials' estimates, so one may have been missed. Unmeasured cells that seem to be only the host with a little of the guest weren't counted.", "The formation energy depends only on the difference between the two chemical potentials, and other pairs may give the same."], "on HSE06": ["Our DFT code then relaxed the perfect cell and four of the defect's structures in HSE06, on the same lattice. The perfect cell's atoms moved by up to 0.01 Å, which gained 0.02 eV, and the defect's structures were given the same moves beforehand. The valence-band top and the gap of 3.06 eV are HSE06's by our DFT code for the crystal's own cell, whose atoms were relaxed likewise, but on a k-mesh and with its symmetry kept. That widened the gap by 0.03 eV.", "At a charge of +2, some of the holes are in a bond between the host's own O atoms. In HSE06 the lowest such bond that we found in the perfect crystal, calculated likewise, has its own level (+2/0) 0.03 eV above the valence-band top. The defect's state in HSE06 lies only 0.08 eV lower than it would with such holes in such bonds far away (by that bond's energy in the first supercell), so they are taken as the host's, and that method counts no charge from +2 up. Whether a charge more positive than 0 is stable isn't known.", "At each structure's end our DFT code searched for a lower electronic state, with the net spin free. The atoms were held in that search, so it can miss a state that is lower only once they have moved. For the states that count it found none more than 0.03 eV lower.", "At a charge of +1 the defect was also relaxed from the structure and spin that it has in DD-RSH-CAM, which gave the state that counts, whose gain on relaxing is from there.", "As the Fermi level rises through the gap, the defect's charge seems to go from +2 to 0. (+2/0) isn't settled, and came out 0.00 eV above the valence-band top and 3.05 eV below the conduction-band bottom. It takes more than one electron at once (negative U), and there the charge +1 lies 0.16 eV higher. No negative state was found to be stable in the gap.", "Counting from the valence-band top, the study from r²SCAN's energies, in HSE06's gap of 3.03 eV on r²SCAN's structure, has (+1/0) at 0.27 eV. That study's energy at a charge of +1 isn't plain r²SCAN's, whose self-interaction tends to spread a carrier. The trapped hole's energy is taken from its orbital, as calculated in the same structure without that carrier. Not all of that study's levels are settled.", "At a charge of 0, it has 6 O at 2.14 Å, where In had 6 O at 2.18 Å. At a charge of +2, it has 7 O at 2.02 to 2.45 Å, where In had 6 O at 2.18 Å, and lies 0.4 Å off the site, and 2 O atoms have moved 0.9 to 1.0 Å off their sites, and two O have formed a bond of 1.50 Å.", "The defect's own relaxation in HSE06 gained 0.06 eV at +2, 0.06 eV at +1 and 0.01 eV at 0.", "The following capture's numbers are only for information, and aren't settled, since one of its two states isn't counted as stable. At a charge of +2 the defect can capture an electron from the conduction-band bottom, which frees 2.89 eV. Its luminescence isn't settled, since with the atoms held the charge of +1 didn't stay on the defect, so these numbers are only for information. The atoms then move, by 6.2 amu^½ Å in mass-weighted distance, and give 3.28 eV to phonons, which is more than that, so it gives off no light. Of that relaxation, 0.25 eV is the correction for the cell's size, mostly for the ions' polarisation beyond it. The motion and its forces are only those within the cell. By the forces that set off that motion, the phonons' mean energy is 6 meV, and so the Huang–Rhys factor is 512. The two states' parabolas cross 0.01 eV up, which is the classical barrier to capture without light. Any error in HSE06's gap passes into these energies. This capture is at the level (+2/+1), 0.17 eV above the valence-band top and 2.89 eV below the conduction-band bottom. That isn't among the levels above, since the state at a charge of +1 misses being stable by 0.16 eV where it comes nearest. In that state, with one unpaired electron and 63% of the atoms' spin on one O, it has 6 O at 2.07 to 2.25 Å, where In had 6 O at 2.18 Å.", "Where Sc has a partly filled d or f shell, its levels are less sure, since its starting structures and spins come from semilocal functionals, and a hybrid too can misplace such a shell. That near the valence-band top, and at so high a charge, (+2/0) may not lie in the gap at all, given the error of the correction for the cell's size.", "HSE06 often makes so wide a gap too narrow, by a few tenths of an eV or, in the widest, by over 2 eV, so levels may lie further from one edge or both than is given, and one just inside the true gap may be missed.", "This Sc has no valence electron left to give once the defect's charge is 0, so at +2 the further holes are on the host's atoms."], "on DD-RSH-CAM": ["Our DFT code then relaxed the perfect cell and three of the defect's structures in DD-RSH-CAM, on the same lattice. The perfect cell's atoms moved by up to 0.02 Å, which gained 0.06 eV, and the defect's structures were given the same moves beforehand. The valence-band top and the gap of 4.49 eV are DD-RSH-CAM's by our DFT code for the crystal's own cell, whose atoms were relaxed likewise, but on a k-mesh and with its symmetry kept. That widened the gap by 0.06 eV. DD-RSH-CAM's share of exact exchange falls from 100% at short range to 24% at long range, which is the inverse of the crystal's electronic permittivity, and is half way between at 0.3 Å.", "At a charge of +2, some of the holes are in a bond between the host's own O atoms. In DD-RSH-CAM the lowest such bond that we found in the perfect crystal, calculated likewise, has its own level (+2/0) 1.17 eV above the valence-band top. The defect's state in DD-RSH-CAM lies only 0.06 eV lower than it would with such holes in such bonds far away (by that bond's energy in the first supercell), so they are taken as the host's, and that method counts no charge from +2 up. Whether a charge more positive than 0 is stable isn't known.", "At each structure's end our DFT code searched for a lower electronic state, with the net spin free. The atoms were held in that search, so it can miss a state that is lower only once they have moved. For the states that count it found none more than 0.03 eV lower.", "As the Fermi level rises through the gap, the defect's charge seems to go from +2 to 0. (+2/0) isn't settled, and came out 1.14 eV above the valence-band top and 3.35 eV below the conduction-band bottom. It takes more than one electron at once, but there the charge +1 lies 0.01 eV higher, so near that a negative U isn't shown. No negative state was found to be stable in the gap.", "Counting from the valence-band top, the study from r²SCAN's energies, in HSE06's gap of 3.0 eV, has (+1/0) at 0.27 eV. That puts (+1/0) 2.76 eV below HSE06's conduction-band bottom. That study's energy at a charge of +1 isn't plain r²SCAN's, whose self-interaction tends to spread a carrier. The trapped hole's energy is taken from its orbital, as calculated in the same structure without that carrier. Not all of that study's levels are settled.", "At a charge of 0, it has 6 O at 2.14 Å, where In had 6 O at 2.18 Å. At a charge of +2, it has 6 O at 2.02 to 2.25 Å, where In had 6 O at 2.18 Å, and lies 0.4 Å off the site, and 2 O atoms have moved 0.9 to 1.0 Å off their sites, and two O have formed a bond of 1.46 Å.", "The defect's own relaxation in DD-RSH-CAM gained 0.10 eV at +2, 0.60 eV at +1 and 0.00 eV at 0.", "The following capture's numbers are only for information, and aren't settled, since one of its two states isn't counted as stable. At a charge of +2 the defect can capture an electron from the conduction-band bottom, which frees 3.34 eV. Its luminescence isn't settled, since with the atoms held the charge of +1 didn't stay on the defect, so these numbers are only for information. The atoms then move, by 6.1 amu^½ Å in mass-weighted distance, and give 3.48 eV to phonons, which is more than that, so it gives off no light. Of that relaxation, 0.23 eV is the correction for the cell's size, mostly for the ions' polarisation beyond it. The motion and its forces are only those within the cell. By the forces that set off that motion, the phonons' mean energy is 6 meV, and so the Huang–Rhys factor is 562. The two states' parabolas cross 0.00 eV up, which is the classical barrier to capture without light. Any error in DD-RSH-CAM's gap passes into these energies. This capture is at the level (+2/+1), 1.15 eV above the valence-band top and 3.34 eV below the conduction-band bottom. That isn't among the levels above, since the state at a charge of +1 misses being stable by 0.01 eV where it comes nearest. In that state, with one unpaired electron and 86% of the atoms' spin on one O, it has 6 O at 2.05 to 2.25 Å, where In had 6 O at 2.18 Å.", "Where Sc has a partly filled d or f shell, its levels are less sure, since its starting structures and spins come from semilocal functionals, and a hybrid too can misplace such a shell.", "In our tests on oxides of Zn, Cd or main-group metals, DD-RSH-CAM's gap was usually wider than the measured one, in nine of them by 0.7 eV on average. So this gap may be too wide, and levels may lie nearer one edge or both than is given.", "This Sc has no valence electron left to give once the defect's charge is 0, so at +2 the further holes are on the host's atoms."]}, "run_times": ["HSE06 single point, with a search for lower states, in our DFT code, 2 runs (63 atoms): 171 to 472 s each on 8 vCPUs (AMD EPYC, Intel Xeon).", "HSE06 relaxation, with a search for lower states, in our DFT code (63 atoms): 124 s on 8 vCPUs (AMD EPYC).", "HSE06 band edges of the host in our DFT code (7 atoms): 11 s on 16 vCPUs (AMD EPYC).", "HSE06 relaxation of the host's own cell in our DFT code (7 atoms): 36 s on 8 vCPUs (AMD EPYC).", "HSE06 band edges of the host in our DFT code (7 atoms): 19 s on 8 vCPUs (AMD EPYC).", "HSE06 relaxation, with a search for lower states, in our DFT code, 3 runs (63 atoms): 15 to 31 s each on one H100.", "DD-RSH-CAM single point, with a search for lower states, in our DFT code (63 atoms): 296 s on 8 vCPUs (AMD EPYC).", "DD-RSH-CAM relaxation, with a search for lower states, in our DFT code (63 atoms): 214 s on 8 vCPUs (AMD EPYC).", "DD-RSH-CAM band edges of the host in our DFT code (7 atoms): 19 s on 16 vCPUs (AMD EPYC).", "DD-RSH-CAM relaxation of the host's own cell in our DFT code (7 atoms): 60 s on 8 vCPUs (AMD EPYC).", "DD-RSH-CAM band edges of the host in our DFT code (7 atoms): 63 s on 8 vCPUs (Intel Xeon).", "DD-RSH-CAM relaxation, with a search for lower states, in our DFT code, 3 runs (63 atoms): 22 to 75 s each on one H100.", "HSE06 relaxation, with a search for lower states, in our DFT code (63 atoms): 36 s on one H200.", "DD-RSH-CAM single point, with a search for lower states, in our DFT code (63 atoms): 30 s on one H200.", "HSE06 single point of a reference in our DFT code, 2 runs (1 to 2 atoms): 26 to 34 s each on 8 vCPUs (AMD EPYC).", "r²SCAN single point, with a search for lower states, in our DFT code, 3 runs (63 atoms): 30 to 43 s each on 8 vCPUs (AMD EPYC).", "r²SCAN single point of a reference in our DFT code, 2 runs (1 to 2 atoms): 4 to 11 s each on 8 vCPUs (AMD EPYC)."]}